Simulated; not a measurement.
{"formula": "Ti4NbNi", "space_group": "P4/mmm", "property": "plasma frequency and Fermi velocity", "method": {"name": "r²SCAN", "program": "The DFT code and BoltzTraP2 26.3.1", "known_error": "In our tests on 28 metals, its plasma frequencies missed the measured ones by 13% in the median and were mostly too high, most of all in the magnets Fe and FeSn, at 1.7 and 2.6 times the measured."}, "notes": ["BoltzTraP2 interpolated the bands from 1872 irreducible k-points. The sums over the Fermi surface are at 300 K, without spin–orbit coupling. The plasma frequency is Drude's, unscreened. All electrons are taken to have one mean free path λ, which isn't calculated. Correlations that make electrons heavier are left out.", "These are the figures of the magnetic order that is given, and can change much with that order."], "caution": "The crystal's structure or ground state is in some doubt; see the notes after the results.", "values": {"plasma_frequency_eV": 3.65, "rms_fermi_velocity_1e5_m_per_s": 2.75, "resistivity_times_mean_free_path_1e-16_ohm_m2": 11.4, "lowest_plasma_frequency_eV": 2.64, "highest_plasma_frequency_eV": 4.06, "resistivity_times_mean_free_path_along_best_axis_1e-16_ohm_m2": 9.12, "resistivity_times_mean_free_path_along_worst_axis_1e-16_ohm_m2": 22.7}, "structure": {"cell": {"a": 2.947, "c": 11.092}, "sites": [["Ti", "2g", 0, 0, 0.3599], ["Ti", "2h", 0.5, 0.5, 0.1904], ["Nb", "1a", 0, 0, 0], ["Ni", "1d", 0.5, 0.5, 0.5]], "relaxed_in": "r²SCAN", "starting_structure": "a calculated one from the Alexandria database"}, "ground_state": {"method": "r²SCAN", "program": "dft", "energy_above_hull_meV_per_atom": 63, "magnetic_order": "antiferromagnetic", "kind_of_order_is_decided_in_this_method": false}, "notes_on_the_results": {"notes": ["The plasma frequency is 4.06 eV in the ab plane and 2.64 along c, with a root mean square of 3.65. On their own k-mesh, these sums have 1.08 states per eV and atom at the Fermi level.", "The resistivity times λ is 9.12 × 10⁻¹⁶ Ω m² in the ab plane and 22.7 along c, with a harmonic mean of 11.4.", "The remaining notes are on the crystal's structure and ground state.", "The magnetic order is undecided, since the lowest states are too close to rank with confidence. DFT often gives a metal weak moments that the real one lacks, so this one's may not be real."]}, "run_times": {"this_property": ["r²SCAN single point with band energies, 13 runs (12 atoms, 576 k-points, spin-polarised): from 17 s (bands at 60 k-points) to 60 s (bands at 468 k-points) on 16 vCPUs, summing to 8.4 min.", "BoltzTraP2, band interpolation and Boltzmann transport, 5 runs (12 atoms, 24 bands): from 6 s (60 irreducible k-points) to 47 s (1,872 irreducible k-points) on 4 vCPUs (AMD EPYC), summing to 82 s.", "Together these used 2.3 vCPU-hours."]}}